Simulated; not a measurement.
{"formula": "Rb3NaU2Te6", "space_group": "C2/m", "property": "relaxed structure and formation energy", "method": {"name": "r²SCAN+rVV10", "program": "dft", "known_error": "On compounds of Pa to Cm in our tests, with or without rVV10, it missed over 50 measured formation enthalpies by 0.07 to 0.08 eV per atom and 147 volumes by 2.2% on average. Its competing phases and elements may have used any of our builds. Put on one zero, their energies agreed within 0.13 meV per atom in nine of ten, but about one magnetic run in fifty ended in another state."}, "notes": ["A learned potential took the relaxation's first steps, and DFT finished it. No distortion of lower symmetry was looked for, except any that an order of spins or orbitals brings, so the crystal may be unstable against one.", "The values with spin–orbit coupling rest on a further run, with no atom moved and the spins started along c. All the others leave it out. With Pa to Cm we haven't tested the coupling's effect on the formation energy against measurement, and it can differ much between functionals and between programs.", "The hull is built from a list of measured and predicted phases of these elements, in the same method. Most of those were relaxed by a learned potential and then loosely by DFT, which in a few left the potential's cell as it was.", "In our tests the cohesive energies of Th to Cm missed by up to 1 eV per atom.", "A label such as Rb1 counts that element's sites, in the structure's order.", "The formation energy is relative to bcc Rb, bcc Na, α-U and trigonal Te.", "Our list of phases has no other structure of this formula, so none was compared.", "A partly filled 5f shell has several states in r²SCAN, and a calculation can end in one that is up to 0.1 eV per atom above the lowest, with another gap and another ranking of the magnetic orders. In our tests, r²SCAN's volumes for metals with moments on uranium ran from 4% too small to 7% too large.", "The moments on uranium are the spins alone, without the orbital moment, which opposes the spin and is usually as large or larger. The real moments on uranium, and their order, may be quite different, and in many such metals they vanish.", "Uranium has no stable isotope, so this crystal is radioactive.", "Its two gaps alone don't show whether spin–orbit coupling has inverted the bands.", "r²SCAN+rVV10 can give a metal moments that are too large, or that the real one lacks, and can choose the wrong order."], "caution": "Some of these results are doubtful; see the notes after them.", "structure": {"cell": {"a": 7.912, "b": 13.685, "c": 8.804, "beta": 107.28}, "sites": [["Rb", "2a", 0, 0, 0], ["Rb", "4g", 0, 0.3423, 0], ["Na", "2d", 0, 0.5, 0.5], ["U", "4h", 0, 0.1675, 0.5], ["Te", "4i", 0.2149, 0, 0.6997], ["Te", "8j", 0.245, 0.3231, 0.7049]], "relaxed_in": "r²SCAN+rVV10", "before_relaxation": {"source": "a calculated one from the Alexandria database", "space_group": "C2/m", "cell": {"a": 8.004, "b": 13.863, "c": 8.882, "beta": 107.44}, "sites": [["Rb", "2a", 0, 0, 0], ["Rb", "4g", 0, 0.3412, 0], ["Na", "2d", 0, 0.5, 0.5], ["U", "4h", 0, 0.1675, 0.5], ["Te", "4i", 0.2113, 0, 0.697], ["Te", "8j", 0.245, 0.3221, 0.7003]]}}, "values": {"formation_energy_eV_per_atom": -1.208, "energy_above_hull_meV_per_atom": 0, "cohesive_energy_eV_per_atom": 3.76, "band_gap_eV": 0.0, "states_at_fermi_level_per_eV_per_atom": 0.19, "unenhanced_sommerfeld_coefficient_mJ_per_K2_per_mol_of_atoms": 0.46, "density_g_per_cm3": 5.55, "volume_Å3_per_atom": 37.93, "magnetic_order": "ferromagnetic", "kind_of_order_is_decided_in_this_method": false, "net_moment_μB_per_formula_unit": 4.0, "formation_energy_with_spin_orbit_eV_per_atom": -1.208, "band_gap_with_spin_orbit_eV": 0.07, "dimensions_of_bonding": 3, "is_polar": false, "nearest_neighbours_Å": {"U–Te": 3.08, "Na–Te": 3.25, "Rb–Te": 3.54}, "neighbours": {"Rb1": "6 Te (2 at 3.54 and 4 at 3.68 Å) [RbTe₆ octahedron, angles 76 to 104°]", "Rb2": "6 Te (2 at 3.58, 2 at 3.63 and 2 at 3.68 Å) [RbTe₆ octahedron, angles 75 to 107°]", "Na": "6 Te (2 at 3.25 and 4 at 3.29 Å) [NaTe₆ octahedron, angles 85 to 95°]", "U": "6 Te at 3.08 Å [UTe₆ octahedron, angles 84 to 92°]", "Te1": "2 U at 3.08 Å, 1 Na at 3.25 Å and 3 Rb (1 at 3.54 and 2 at 3.63 Å)", "Te2": "2 U at 3.08 Å, 1 Na at 3.29 Å and 3 Rb (1 at 3.58 and 2 at 3.68 Å)"}, "lowest_mixture_of_other_formulas": [{"formula": "Rb2UTe3", "space_group": "C2/m", "share_of_atoms": 0.75, "formation_energy_eV_per_atom": -1.212, "structure_is_from": "the Materials Project"}, {"formula": "Na2UTe3", "space_group": "C2/m", "share_of_atoms": 0.25, "formation_energy_eV_per_atom": -1.124, "structure_is_by_analogy": true}], "energy_above_that_mixture_meV_per_atom": -17}, "notes_on_the_results": {"notes": ["The states at the Fermi level are averaged over about 0.1 eV. Its bands overlap so little that this average may be what gives it most of them, so they and the Sommerfeld coefficient are only rough.", "Through its 6 Te, Na shares edges with 6 U. Through its 6 Te, U shares edges with 3 Na and 3 U. That count leaves out Rb.", "The relaxed crystal is itself among the listed phases, one from Alexandria.", "The magnetic order is undecided, since an order that lay near or below parallel spins in rougher runs has no final run on this structure.", "The gap depends on the magnetic order: on the k-points of the final runs in r²SCAN+rVV10, an order with opposed spins at +11.4 meV per U has a gap of about 0.4 eV, where the given order has none.", "Any gap is under 0.05 eV, as the valence and conduction bands touch or nearly do. DFT can miss strong correlation in the 5f bands of uranium, so the real states at the Fermi level may be quite different.", "Its bands, in r²SCAN+rVV10, touch or overlap only slightly, and that functional can close a real gap."]}, "run_times": {"relaxation_and_ground_state": ["The learned potential PET-OMat, first guess at the structure, which DFT may not use (12 atoms): 7 s on 4 vCPUs (AMD EPYC).", "r²SCAN+rVV10 single point (12 atoms, 3×3×3 k-mesh, spin-polarised): 13 min on 4 vCPUs (Intel Xeon).", "r²SCAN+rVV10 single point, 6 runs (spin-polarised): from 38 s (12 atoms, 100 k-points, light settings) to 96 s (24 atoms, 50 k-points, light settings) on 16 vCPUs, summing to 6.5 min.", "r²SCAN+rVV10 relaxation, 9 runs (spin-polarised): from 85 s (12 atoms, 192 k-points, 2 steps) to 38 min (24 atoms, 100 k-points, 2 steps) on 16 vCPUs, summing to 81 min.", "r²SCAN+rVV10 single point, 15 runs: from 9 s (12 atoms, 100 k-points, light settings) to 90 s (24 atoms, 48 k-points, spin-polarised, light settings) on 16 vCPUs, summing to 12 min.", "r²SCAN+rVV10 single point with band energies, 4 runs (12 atoms, 245 k-points, spin-polarised): from 2.0 min (bands at 30 k-points) to 5.0 min (bands at 306 k-points) on 16 vCPUs (Intel Xeon), summing to 14 min.", "r²SCAN+rVV10 single point with density of states (12 atoms, 48 k-points, 384-point k-mesh for the density of states, spin-polarised): 11 min on 16 vCPUs (Intel Xeon).", "r²SCAN+rVV10+SOC single point with density of states (12 atoms, 48 k-points, 384-point k-mesh for the density of states): 22 min on 16 vCPUs (Intel Xeon).", "r²SCAN+rVV10+SOC single point with band energies, 2 runs (12 atoms, 48 k-points): 36 s (bands at 19 k-points) and 1.8 min (with a search for the band edges over many further k-points) on 16 vCPUs.", "Together these used 41 vCPU-hours."]}}